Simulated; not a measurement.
{"step": "NiCl2* → NiCl* + Cl*", "covered_by": "CH3CH(CH2)CH3*, 3 in the cell, or 3.2 a nm²", "abbreviations": {"CH3CH(CH2)CH3": "isobutyl, C4H9"}, "face": "NiAl(110)", "about": "Part of a network of reactions for the thermal atomic layer deposition of NiAl on itself. The slab was cut from the crystal at rev-vdW-DF2's lattice (a = 2.881 Å), and is 6.2 Å thick, with its lowest 50% of atoms held and Al and Ni outermost. In rev-vdW-DF2 it had the lowest surface energy of 8 endings of 5 low-index faces that aren't polar, each in its smallest cell, at chemical potentials midway between those of the film's equilibria with its two neighbouring solids. In rev-vdW-DF2's tests of this slab with Cl, CO and an adatom, a finer k-mesh than the energies' moved an energy of adsorption by up to 0.02 eV (1.2%), a wider cell (where the site was the same) by 0.01 eV (1.1%), and more held layers by 0.04 eV (2.9%), where the percentages are of those energies' mean size.", "method": "Plane-wave PAW DFT in our DFT code. rev-vdW-DF2 made the structures and vibrations, from starts that learned potentials proposed, and r²SCAN+rVV10, optB88-vdW and RPBE are single points on those structures. optB88-vdW is close kin to rev-vdW-DF2, so their agreement shows little. RPBE has no dispersion, so it binds large fragments too weakly, to the slab and to each other. A star marks what is adsorbed. Energies are electronic, with no zero-point energy unless they say so. PET-MAD ran with D3 dispersion. The slab is Al32Ni32, with its lowest 32 atoms held, in a cell of 0.94 nm² by 25 Å, with a dipole correction. Its k-mesh is 2×2 shifted for structures and 3×3 for energies, which are extrapolated from a Gaussian smearing of 0.2 eV. Each energy had a search for lower electronic states. rev-vdW-DF2's also tested for a magnet, and the other methods have spin only where it found one. In a bond or a structure the slab's atoms are marked (s) and the layer's (l), and z is from the slab's highest atom under the layer alone. Atoms count as bonded within 1.22 times the sum of their covalent radii plus 0.1 Å, and hollows of different stacking aren't told apart. Wavenumbers are with the slab held still, so by the reduced mass the stretch of a bond to one of its atoms is too low, by up to about half where that atom is much the lighter. The layer is held still too, so the stretch of a heavy atom's bond to one of its light atoms can be several times too low. The layer's copies are spectators, and whatever the equation names is added to them. Every structure has that same count, which stay whole on the slab but are arranged anew, and its energy is taken against the layer alone, as its own search arranged it, which needn't be the lowest way. What is added can squeeze the spectators into the rest of a small cell, which can cost more than on a wide face at this coverage. Only a metal atom that is added, bare or in a complex, may bond to spectators, and not if one of its ligands is their like. Any other bond to one counts as another species, and so as another step. Whether such a layer would form, or last at a process's temperature, isn't tested here. Each reactant and product is at its lowest found, in a cell of its own with the whole layer. But NiCl2* was sought by landing the free molecule, so a lower form may lie behind a barrier. A path may pass through such a form, and the values still count from the given one.", "the_layer_alone_in_rev-vdW-DF2": {"copies_by_their_bonds": {"C to 1 Al": 2, "C to 1 Al and 1 Ni": 1}}, "search": "The learned potential PET-MAD began 18 scans and 40 guesses with the bonds half made, tried tops in 64 further arrangements of the spectators, and refined the lowest. DFT tried 3 of its lowest paths, and a lower one may exist. Moves between sites, of the spectators too, are taken to be faster than the step.", "known_errors": ["Against 15 barriers of small molecules on Ru, Rh, Ir and NiAl, derived from measurements (three are those of functionals that match molecular beams, one of them RPBE), the mean absolute error was 0.41 eV (46% of the mean size) in rev-vdW-DF2, 0.50 (55%) in r²SCAN+rVV10, 0.35 (39%) in optB88-vdW and 0.16 (18%) in RPBE. On average rev-vdW-DF2 put the 7 from the gas 0.56 eV (77%) too low, the 5 splittings on the surface 0.29 eV (31%) too low and the 3 recombinations 0.28 eV (22%) too high. In rev-vdW-DF2, 29 differences between them of over 0.2 eV (0.87 on average) were 58% off, and 86% had the right sign. So rev-vdW-DF2 missed our pass mark (0.2 eV and 25%, with differences under 50% off and 85% right in sign). RPBE met it. Trends between faces are barely tested. No measured case had a halogen, a precursor or a large ligand, or was on Mo or a silicide.", "In all 26 whole reactions that were checked against tabulated enthalpies (of metal halides, carbonyls and RuO₄), all four methods put the way from the gaseous precursor to the film too far uphill, by a mean 1.6 to 1.9 eV a molecule (47% to 57% of the mean size). Their spread doesn't show this error, and how it's shared among the steps is unknown.", "That check is of clean faces. Among spectators only two values were checked, water's binding among O on Ru and CO's barrier to burning among O on Rh (with 0.44 of a layer, against the measured 0.5), and the mean absolute error was 0.18 eV (20% of the mean size) in rev-vdW-DF2, 0.33 (37%) in r²SCAN+rVV10, 0.18 (21%) in optB88-vdW and 0.27 (30%) in RPBE. These are too few for a pass.", "A lower arrangement may exist. A fragment that is no step's reactant has seldom had such a start.", "Of 161 random states and tops on covered faces, a search twice as long from another seed found one lower by over 0.1 eV for 29 (18%), by 1.12 eV at most, and only a higher one for 25. It found one for 1 of the 2 that had none.", "In 14 random cases with no spin in the narrower cells, VASP's r²SCAN+rVV10 gave the saddles' heights over their two ends within 0.008 eV of this program's on average (1.0% of their mean size), and 0.04 eV at worst."], "outcome": "The top is a saddle that was converged on DFT's forces, with a negative curvature along its mode. DFT relaxations from its two sides gave the structures before and after it. Those could stop at 0.05 eV/Å, so either may be a shelf and no true minimum.", "top_above_the_reactants_eV": {"covered": {"rev-vdW-DF2": 0.4, "r²SCAN+rVV10": 0.33, "optB88-vdW": 0.45, "RPBE": 0.3, "range": "0.15 eV, 41% of their mean size (0.12 eV without RPBE)"}, "clean": {"rev-vdW-DF2": 0.23, "r²SCAN+rVV10": 0.2, "optB88-vdW": 0.23, "RPBE": 0.37}}, "top_above_the_free_molecule_eV": {"covered": {"rev-vdW-DF2": -2.71, "r²SCAN+rVV10": -2.49, "optB88-vdW": -2.71, "RPBE": -0.98, "range": "1.73 eV, 78% of their mean size (0.22 eV without RPBE)", "signs": "agree"}, "clean": {"rev-vdW-DF2": -2.87, "r²SCAN+rVV10": -2.56, "optB88-vdW": -2.86, "RPBE": -1.63}}, "top_above_the_products_eV": {"covered": {"rev-vdW-DF2": 0.66, "r²SCAN+rVV10": 0.6, "optB88-vdW": 0.69, "RPBE": 0.71, "range": "0.11 eV, 17% of their mean size (0.09 eV without RPBE)"}, "clean": {"rev-vdW-DF2": 0.09, "r²SCAN+rVV10": 0.09, "optB88-vdW": 0.08, "RPBE": 0.12}}, "reaction_energy_eV": {"covered": {"rev-vdW-DF2": -0.26, "r²SCAN+rVV10": -0.27, "optB88-vdW": -0.24, "RPBE": -0.41, "range": "0.17 eV, 58% of their mean size (0.03 eV without RPBE)", "signs": "agree"}, "clean": {"rev-vdW-DF2": 0.14, "r²SCAN+rVV10": 0.11, "optB88-vdW": 0.15, "RPBE": 0.25}}, "rise_of_the_top_from_the_clean_face_eV": {"rev-vdW-DF2": 0.16, "r²SCAN+rVV10": 0.06, "optB88-vdW": 0.15, "RPBE": 0.65, "range": "0.59 eV, 231% of their mean size (0.10 eV without RPBE)", "signs": "agree"}, "rates": {"about": "By transition-state theory, at kT/h over the highest in free energy of the top and the two sides, with no tunnelling, diffusion or count of equivalent paths. Where two fragments meet, a constant is per site, and is to be multiplied by both coverages. The adsorbate's atoms vibrate harmonically on a rigid slab, with imaginary modes and those under 50 cm⁻¹ raised to that, which understates the entropy of what is loosely bound. They leave out the layer's own vibrations and the entropy of its arrangements.", "°C": [200, 300, 400], "forward": {"rev-vdW-DF2_zero_point_change_to_the_top_eV": -0.02, "rev-vdW-DF2_prefactor_over_the_top_at_300_°C_per_s": "1.3e+13", "log10_rate_constant_per_s": {"rev-vdW-DF2": [9.0, 9.8, 10.3], "r²SCAN+rVV10": [9.8, 10.4, 10.8], "optB88-vdW": [8.5, 9.3, 9.9], "RPBE": [10.1, 10.6, 11.0], "range": [1.6, 1.3, 1.1], "range_without_RPBE": [1.3, 1.1, 0.9]}}, "backward": {"rev-vdW-DF2_zero_point_change_to_the_top_eV": 0.0, "rev-vdW-DF2_prefactor_over_the_top_at_300_°C_per_s": "1.0e+12", "log10_rate_constant_per_s": {"rev-vdW-DF2": [5.0, 6.2, 7.1], "r²SCAN+rVV10": [5.7, 6.8, 7.6], "optB88-vdW": [4.7, 5.9, 6.9], "RPBE": [4.5, 5.8, 6.7], "range": [1.2, 1.0, 0.9], "range_without_RPBE": [1.0, 0.9, 0.7]}}, "from_the_gas": {"about": "Of an ideal gas that is trapped at every collision, and then either leaves or takes this step, on 15 sites a nm². It assumes a free way to where the path begins, which may be a ready hole in the layer, so the real chance may be orders of magnitude lower.", "collisions_per_site_and_s_at_10_Pa": [7100.0, 6400.0, 5900.0], "log10_chance_per_collision_if_the_way_in_is_free": {"rev-vdW-DF2": [0.0, 0.0, 0.0], "r²SCAN+rVV10": [0.0, 0.0, 0.0], "optB88-vdW": [0.0, 0.0, 0.0], "RPBE": [0.0, 0.0, 0.0], "range": [0.0, 0.0, 0.0], "range_without_RPBE": [0.0, 0.0, 0.0]}}}, "in_rev-vdW-DF2": {"apart": {"NiCl2*": "Ni to 2 Al and 2 Ni; Cl to 1 Ni (×2)", "NiCl*": "Ni to 2 Al and 2 Ni", "Cl*": "Cl to 1 Al and 1 Ni"}, "along_the_path": {"before": {"eV_against_the_top_on_the_structures_mesh": -0.19, "parting_Ni1–Cl2_Å": 2.16, "bonded": "Ni to 2 Al and 2 Ni; Cl to 1 Ni (×2)"}, "top": {"eV_against_the_top_on_the_structures_mesh": 0.0, "parting_Ni1–Cl2_Å": 2.58, "bonded": "Ni to 2 Al and 1 Ni; Cl to 1 Al and 1 Ni"}, "after": {"eV_against_the_top_on_the_structures_mesh": -0.07, "parting_Ni1–Cl2_Å": 3.35, "bonded": "Ni to 2 Al and 2 Ni; Cl to 1 Al and 1 Ni"}}, "at_the_top": {"bonds_to_the_slab_Å": {"Ni1–Al(s)": [2.27, 2.34], "Ni1–Ni(s)": [2.47], "Cl2–Ni(s)": [2.33], "Cl2–Al(s)": [2.62]}, "own_bonds_Å": {"Ni1–Cl2": 2.58, "Ni1–Cl3": 2.13}, "bader_charge_e": -1.6, "bader_charges_e": {"Ni1": -0.4, "Cl2": -0.63, "Cl3": -0.57}, "work_function_eV": {"the_layer_alone": 4.07, "with_it": 4.58}, "wavenumbers_cm-1": "58i 69 87 94 107 150 183 202 358", "to_the_nearest_spectators_Å": ["Ni1–H(l) 2.47", "Cl3–H(l) 2.60", "Cl2–H(l) 2.86"], "structure_Å": "Ni1 0.00 0.00 1.51; Cl2 -2.30 1.07 1.94; Cl3 0.89 -1.03 3.14; Al(s) 1.13 1.13 -0.21; Al(s) -0.61 -1.36 -0.21; Ni(s) -1.39 1.12 -0.20; Al(s) -3.92 1.13 -0.12; H(l) 1.68 1.56 2.44; H(l) -1.00 -2.82 3.13; H(l) -4.64 0.19 3.34"}}, "doubts": ["The barrier to getting through the layer from the gas has no estimate here, and may be what limits this step.", "Some of these results are doubtful; see the notes after them."], "notes_on_the_results": {"doubts": ["On PET-MAD 7 of 56 starts of NiCl2* broke up, so it may split where it reaches the slab, as most of those starts put it in a ready hole in the layer. Its state is only the lowest that stayed whole."]}, "run_times": ["a search for a fragment's layers with the learned potential PET-MAD (168 atoms): 4,151 s on 16 vCPUs (AMD EPYC).", "anneals by molecular dynamics, and relaxations with a learned potential, and not DFT (103 atoms): 85 s on one shared H100.", "relaxations with a learned potential, and not DFT (103 atoms): 2 s on one shared H100.", "rev-vdW-DF2 relaxation of a slab in our DFT code, 5 runs (103 atoms): 58 to 147 s each on 16 vCPUs (AMD EPYC).", "rev-vdW-DF2 single point on a slab in our DFT code, with a search for lower electronic states, 3 runs (103 to 106 atoms): 19 to 341 s each on 16 vCPUs (AMD EPYC, Intel Xeon).", "a search for a fragment's poses with the learned potential PET-MAD (67 atoms): 563 s on 16 vCPUs (AMD EPYC).", "a search for a step's saddles with the learned potential PET-MAD, 2 runs (67 to 106 atoms): 352 to 1,748 s each on 16 vCPUs (AMD EPYC, Intel Xeon).", "a search for a fragment's poses among spectators with the learned potential PET-MAD (106 atoms): 852 s on 16 vCPUs (Intel Xeon).", "rev-vdW-DF2 search for a saddle and its ends in our DFT code, with the learned potential PET-MAD choosing the steps (106 atoms): 693 s on 16 vCPUs (AMD EPYC).", "r²SCAN+rVV10 single point on a slab in our DFT code, with a search for lower electronic states, 2 runs (103 to 106 atoms): 140 to 301 s each on 16 vCPUs (AMD EPYC, Intel Xeon).", "optB88-vdW single point on a slab in our DFT code, with a search for lower electronic states, 2 runs (103 to 106 atoms): 43 to 45 s each on 16 vCPUs (AMD EPYC).", "RPBE single point on a slab in our DFT code, with a search for lower electronic states, 2 runs (103 to 106 atoms): 22 to 26 s each on 16 vCPUs (AMD EPYC).", "rev-vdW-DF2 force constants of an adsorbate by finite differences in our DFT code (106 atoms): 188 s on 16 vCPUs (AMD EPYC)."]}